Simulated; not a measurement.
{"formula": "RhPSe", "space_group": "P2_13", "property": "point defect", "of": {"defect": "P vacancy"}, "method": {"name": "DD-RSH-CAM supercell at one k-point, with the atoms held where r²SCAN left them after a search in PBEsol, and corrected for its size", "program": "VASP 6.6.1, with our DFT code for the band gap and the permittivities, our DFT code for the step to the valence-band top, and pydefect 0.10.1 for the correction", "known_error": "This sort of defect wasn't checked systematically, but donors' levels deeper than 0.1 eV were 0.4 eV from measured ones on average, and anion vacancies' 0.2 eV. Any check of this hybrid's levels against measurement, here or in the notes, used r²SCAN's step from the supercell's highest filled level to the valence-band top. None was repeated with the hybrid's own step, which is used here. That step is calculated in our DFT code, and is taken to be the same in VASP."}, "notes": ["Each charge's spin was chosen at a k-point that splits degenerate levels, and in PBEsol unless another came close there, so a higher one may be the true one.", "The remaining notes are on the crystal's structure and ground state.", "A real form can lie above another if it is made at high pressure or temperature. DFT can also misrank two forms, as r²SCAN puts rutile above anatase, and hcp Co above bcc.", "The gap in r²SCAN is typically 20 to 30% too narrow, by our tests."], "caution": "Some of these results are doubtful; see the notes after them.", "values": {"host_band_gap_eV": 1.65, "stable_charges": null, "transition_levels": [{"charges": "+1/0", "above_valence_band_eV": 0.63, "below_conduction_band_eV": 1.03}, {"charges": "0/-2", "above_valence_band_eV": null, "below_conduction_band_eV": null}]}, "structure": {"cell": {"a": 5.826}, "sites": [["Rh", "4a", 0.0138, 0.0138, 0.0138], ["P", "4a", 0.6135, 0.6135, 0.6135], ["Se", "4a", 0.3847, 0.3847, 0.3847]], "relaxed_in": "r²SCAN", "starting_structure": "a calculated one from the Materials Project"}, "ground_state": {"method": "r²SCAN", "program": "our DFT code", "energy_above_hull_meV_per_atom": 20, "magnetic_order": "none"}, "notes_on_the_results": {"notes": ["Charges from +3 to −3 were calculated, in a supercell of 48 atoms whose images lie 10.1 Å apart. There, at one mean-value k-point, away from Γ, VASP relaxed 21 defect structures with PBEsol, and then, with r²SCAN, the best at each charge that the defect held. A relaxation stops, often at its first step in the second functional, once it is predicted to gain under 4 meV more in the first or 8 meV in the second, and that gain is counted. One that runs out of steps may have up to 50 meV left. The size correction (after Kumagai and Oba) uses a static permittivity of 20.", "VASP then ran DD-RSH-CAM on five of the defect's structures and on the perfect cell, with the atoms held. Those are the states that were stable in r²SCAN or might become so, and the hybrid hasn't tested any other charge. The valence-band top is the perfect cell's highest level, moved by DD-RSH-CAM's own step from its k-point to the true top, and the gap of 1.7 eV is DD-RSH-CAM's by our DFT code. The step from the perfect cell's highest filled level to the valence-band top is 0.37 eV, by two DD-RSH-CAM runs in our DFT code on r²SCAN's structures: the perfect supercell at its one k-point, and the crystal's own cell on a k-mesh. Having only one k-point shifts that level, usually downwards through the exact exchange, and counting the step from it cancels that error. DD-RSH-CAM's share of exact exchange falls from 100% at short range to 6% at long range, which is the inverse of the crystal's electronic permittivity, and is half way between at 0.3 Å. Where a band edge is made of d levels whose shell isn't full, DD-RSH-CAM's gap can be far too wide: by 1 to 3 eV in the monoxides from MnO to NiO (Liu et al., 2020, J. Phys.: Condens. Matter 32, 015502). In our tests it is 0.7 eV too wide in TiO₂, whose shell is empty, and in LiCoO₂, whose cobalt has no moment, it is 6.5 eV where HSE06 gives 4.2.", "At a charge of −1 it was run only without spin, between two states that have spin. So a lower state there may have been missed, and the level that skips it isn't settled.", "A charge of −3 isn't counted, since its last carriers are probably the band's own, which only so small a cell holds near the defect.", "A carrier is widely spread in the hybrid. In so small a cell its exchange with itself and the size correction then make its level too deep, so that isn't settled.", "As the Fermi level rises through the gap, the defect's charge seems to go from +1 to 0, then −2, then −3. (+1/0) lies 0.63 eV above the valence-band top and 1.03 eV below the conduction-band bottom. (0/−2) isn't settled, and came out 0.94 eV above the valence-band top and 0.72 eV below the conduction-band bottom. It takes more than one electron at once, but there the charge −1 lies 0.08 eV higher, so near that a negative U isn't shown. (−2/−3) isn't settled, and came out 1.65 eV above the valence-band top and 0.00 eV below the conduction-band bottom.", "Counting from the valence-band top, the study from r²SCAN's energies, in HSE06's gap of 1.8 eV, has (+1/0) at 0.84 eV; (0/−1) at 1.12 eV; (−1/−2) at 1.53 eV. That puts (+1/0) 1.00 eV, (0/−1) 0.73 eV and (−1/−2) 0.32 eV below HSE06's conduction-band bottom. Not all of that study's levels are settled.", "At a charge of +1, its nearest Se (at first 2.31 Å away) moves about 0.4 Å inwards, and its 3 nearest Rh (at first 2.37 Å away) move about 0.1 Å outwards. At a charge of 0, with one unpaired electron and 55% of the atoms' spin on one Rh, its nearest Se (at first 2.31 Å away) moves about 0.35 Å inwards, and its 3 nearest Rh (at first 2.37 Å away) move about 0.1 Å outwards. At a charge of −2, with one unpaired electron and 79% of the atoms' spin on three Rh, its nearest Se (at first 2.31 Å away) moves about 0.25 Å inwards, and its 3 nearest Rh (at first 2.37 Å away) move about 0.05 Å outwards. At a charge of −3, with two unpaired electrons and 78% of the atoms' spin on three Rh, its nearest Se (at first 2.31 Å away) moves about 0.25 Å inwards, and its 3 nearest Rh (at first 2.37 Å away) move about 0.1 Å outwards.", "At a charge of −3 a carrier has a wide orbital, which in so small a cell gains up to 0.12 eV too much by exchange with itself, so it may be bound that much less.", "This method has missed carriers that trap themselves on low-spin Co in its oxides, so it may miss one on Rh here, and a level near a band edge may in truth be deeper. That near the conduction-band bottom, and at so high a charge, (−2/−3) may not lie in the gap at all, given the error of the correction for the cell's size.", "In r²SCAN another spin lay about as low at a charge of −2. The hybrid wasn't run with that spin, so such a charge may be more stable than it seems here.", "The remaining notes are on the crystal's structure and ground state.", "The crystal lies 20 meV per atom above another structure of this formula, one from Alexandria in space group Pca2_1."]}, "run_times": {"this_property": ["Our DFT code, r²SCAN DFPT permittivity and Born charges with their ground state (12 atoms, 5×5×5 k-mesh, further k-points of its own for the field's response): 21 s on 16 vCPUs (AMD EPYC).", "Our DFT code, RPA@r²SCAN dielectric matrix at one q-point with its ground state (12 atoms, 4 k-points, 825 empty bands, 150 eV screening cutoff): 12 s on 16 vCPUs (AMD EPYC).", "Our DFT code, DD-RSH-CAM single point (12 atoms, 5×5×5 k-mesh): 77 s on 16 vCPUs (AMD EPYC).", "Our DFT code, DD-RSH-CAM's screened stand-in single point with band energies (12 atoms, 5×5×5 k-mesh, bands at 3 k-points): 2.2 min on 16 vCPUs (AMD EPYC).", "Our DFT code, r²SCAN single point (12 atoms, 54 k-points): 7 s on 4 vCPUs (AMD EPYC).", "Our DFT code, HSE06 single point with band energies (12 atoms, 5×5×5 k-mesh, bands at 3 k-points): 1.7 min on 16 vCPUs (AMD EPYC).", "Our DFT code, r²SCAN single point with band energies (12 atoms, 5×5×5 k-mesh, bands at 4 k-points): 11 s on 4 vCPUs (AMD EPYC).", "Our DFT code, r²SCAN DFPT Γ-point phonons, permittivity and Born charges with their ground state (12 atoms, 5×5×5 k-mesh, further k-points of its own for the field's response): 39 s on 16 vCPUs (AMD EPYC).", "pydefect, finite-size charge corrections, 29 runs: 1 to 3 s each on 4 vCPUs (AMD EPYC), summing to 58 s.", "Our DFT code, DD-RSH-CAM single point of the perfect supercell for the step to the valence-band top (48 atoms, 1 k-point): 36 s on 16 vCPUs (Intel Xeon).", "Our DFT code, DD-RSH-CAM single point with band edges for the step to the valence-band top (12 atoms, 125 k-points): 72 s on 16 vCPUs (Intel Xeon).", "Its runs, timed or not, include those on the perfect crystal, and the semilocal search for the defect's structures."]}}